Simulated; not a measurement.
{"formula": "Sr4RuO6", "space_group": "R-3c", "property": "a calculation that gave no result", "of": {"calculation": "a slab", "settings": {"faces": 3, "most_electrons": 3000, "hybrid_electrons": 1200, "states": true, "thickness": 12, "hybrid": true}, "face": "(0 1 -1 2)", "cut": "2 of 3"}, "method": {"name": "a slab, for the crystal as relaxed in r²SCAN", "program": "dft"}, "notes": ["Those differ slightly, which adds to the error of any difference between the runs, and can by itself fail a check.", "The remaining notes are on the crystal's structure and ground state.", "r²SCAN can choose the wrong magnetic order, or give one to a crystal that really has none."], "caution": "The crystal's structure or ground state is in some doubt; see the notes after the results.", "structure": {"cell": {"a": 9.791, "c": 11.758}, "sites": [["Sr", "6a", 0, 0, 0.25], ["Sr", "18e", 0.3639, 0, 0.25], ["Ru", "6b", 0, 0, 0], ["O", "36f", 0.0275, 0.1842, 0.4018]], "relaxed_in": "r²SCAN", "starting_structure": "a calculated one from the Alexandria database"}, "ground_state": {"method": "r²SCAN", "program": "dft", "energy_above_hull_meV_per_atom": 0, "magnetic_order": "antiferromagnetic"}, "notes_on_the_results": {"notes": ["The slab of (0 1 -1 2) gave no values. A run needed more time or memory than it was given.", "The remaining notes are on the crystal's structure and ground state.", "Without a U, the gap in r²SCAN of a compound with moments on an open d shell can be several times too narrow.", "The ground state leaves out spin–orbit coupling, which is strong on Ru, and can change or remove the moments, and with them the order and any gap."]}, "run_times": {"this_calculation": ["The learned potential PET-OMat, first guess at the structure, which DFT may not use (22 atoms): 10 s on 4 vCPUs (AMD EPYC).", "The learned potential PET-OMat, screening and relaxations of candidate slabs, 4 runs: from 61 s (at most 96 atoms, 1 face) to 3.4 min (at most 96 atoms, 10 faces) on 16 vCPUs, summing to 8.1 min.", "r²SCAN relaxation in a fixed cell, 9 runs (spin-polarised, cell with vacuum): from 1.7 min (66 atoms, 12 k-points, 5 steps) to 9.6 min (110 atoms, 12 k-points, 7 steps) on 16 vCPUs (AMD EPYC), summing to 41 min.", "r²SCAN single point, 15 runs (spin-polarised): from 13 s (22 atoms, 5×5×5 k-mesh) to 8.3 min (110 atoms, 15 k-points, cell with vacuum) on 16 vCPUs (AMD EPYC), summing to 39 min.", "r²SCAN single point with band energies, 4 runs (spin-polarised): from 9 s (22 atoms, 54 k-points, bands at 1 k-point) to 11 min (110 atoms, 15 k-points, bands at 17 k-points, cell with vacuum) on 16 vCPUs (AMD EPYC), summing to 21 min.", "r²SCAN single point with band energies (22 atoms, 3×3×3 k-mesh, bands at 1 k-point, spin-polarised): 13 s on 4 vCPUs (AMD EPYC).", "HSE06 single point (22 atoms, 3×3×3 k-mesh, spin-polarised): 35 s on 16 vCPUs (AMD EPYC).", "HSE06 single point, unfinished (66 atoms, 6 k-points, spin-polarised, cell with vacuum): 5.2 h on 16 vCPUs (AMD EPYC).", "HSE06 single point (44 atoms, 9 k-points, spin-polarised, cell with vacuum): 44 min on 16 vCPUs (AMD EPYC).", "HSE06 single point, 2 runs (66 atoms, spin-polarised, cell with vacuum): 69 min (6 k-points) and 3.1 h (9 k-points) on 32 vCPUs (AMD EPYC).", "r²SCAN single point, 2 runs (spin-polarised, cell with vacuum): 7.3 min (66 atoms, 9 k-points) and 45 min (110 atoms, 15 k-points) on 16 vCPUs (AMD EPYC).", "r²SCAN single point, 2 runs (48 k-points, spin-polarised, cell with vacuum): 75 min (110 atoms) and 80 min (66 atoms) on 32 vCPUs.", "r²SCAN single point, with its SCF unconverged (110 atoms, 48 k-points, spin-polarised, cell with vacuum): 4.1 h on 32 vCPUs (AMD EPYC).", "r²SCAN single point, with its SCF unconverged (66 atoms, 48 k-points, spin-polarised, cell with vacuum): 86 min on 16 vCPUs (AMD EPYC).", "r²SCAN single point, out of memory (110 atoms, 48 k-points, spin-polarised, cell with vacuum): 2 s on 32 vCPUs (AMD EPYC).", "r²SCAN single point, unfinished (110 atoms, 48 k-points, spin-polarised, cell with vacuum): 5.0 h on 32 vCPUs (AMD EPYC).", "r²SCAN single point with band energies (110 atoms, 48 k-points, bands at 17 k-points, spin-polarised, cell with vacuum): 88 min on 32 vCPUs (AMD EPYC).", "Together these used 721 vCPU-hours."]}}